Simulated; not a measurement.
{"formula": "Li3PuAs2", "space_group": "P-3m1", "property": "magnetic ground state among collinear orders", "method": {"name": "r²SCAN", "program": "dft", "known_error": "On compounds of Ce, Yb and the actinides in our tests, it told rightly whether a magnet has a net moment or is an antiferromagnet in 29 of 41, and gave moments to 30 of 43 that have no magnetic order."}, "notes": ["The moments are spins alone, and a site's is that within a sphere whose radius is about 0.4 of its atom's shortest bond.", "The values with spin–orbit coupling rest on a further run, with no atom moved and the spins started along c. All the others leave it out. A small change in an actinide's spin doesn't show that the coupling matters little.", "The polarisation is averaged over about 0.1 eV.", "A partly filled 5f shell has several states in r²SCAN, and a calculation can end in one that is up to 0.1 eV per atom above the lowest, with another gap and another ranking of the magnetic orders. In our tests, r²SCAN's volumes for metals with moments on plutonium ran from 6% too small to 10% too large.", "The moments on plutonium are the spins alone, without the orbital moment, which opposes the spin and is usually as large or larger. The real moments on plutonium, and their order, may be quite different, and in many such metals they vanish. With five 5f electrons plutonium's real moment is about 1 μB at most, and with six it is zero, so a larger spin here doesn't mean a larger real moment.", "r²SCAN can give a metal moments that are too large, or that the real one lacks, and can choose the wrong order."], "caution": "Some of these results are doubtful; see the notes after them.", "structure": {"cell": {"a": 4.278, "c": 6.878}, "sites": [["Li", "1a", 0, 0, 0], ["Li", "2d", "1/3", "2/3", 0.1442], ["Pu", "1b", 0, 0, 0.5], ["As", "2d", "1/3", "2/3", 0.7539]], "relaxed_in": "r²SCAN", "starting_structure": "a calculated one from the Open Quantum Materials Database"}, "values": {"magnetic_order": "ferromagnetic", "kind_of_order_is_decided_in_this_method": false, "net_moment_μB_per_formula_unit": 5.0, "magnetisation_T": 0.53, "site_moments_μB": {"Pu": 4.88, "As": -0.07}, "spin_polarisation_at_fermi_level_percent": 100, "whole_band_gap_of_the_insulating_spin_eV": 1.47, "with_spin_orbit": {"sizes_of_spin_moments_μB": {"Pu": 4.69}, "net_spin_moment_μB_per_formula_unit": 4.85}, "without_it_on_the_same_k_points": {"sizes_of_spin_moments_μB": {"Pu": 4.88}, "net_spin_moment_μB_per_formula_unit": 5.0}, "list_of_orders_from_another_structure_or_filling": [{"order": "spins opposed in 2/3 of the Pu–Pu pairs at 4.26 Å, all at 6.88 Å and 1/3 at 7.38 Å", "energy_meV_per_magnetic_atom": -71}, {"order": "spins opposed in 2/3 of the Pu–Pu pairs at 4.26 Å, none at 6.88 Å and 1/3 at 7.38 Å", "energy_meV_per_magnetic_atom": -69}, {"order": "spins opposed in 2/3 of the Pu–Pu pairs at 4.26 Å, none at 6.88 Å and 2/3 at 7.38 Å", "energy_meV_per_magnetic_atom": -67}, {"order": "spins opposed in 2/3 of the Pu–Pu pairs at 4.26 Å, all at 6.88 Å and 2/3 at 7.38 Å", "energy_meV_per_magnetic_atom": -63}, {"order": "parallel spins", "energy_meV_per_magnetic_atom": 0}]}, "ground_state": {"method": "r²SCAN", "program": "dft", "energy_above_hull_meV_per_atom": 0}, "notes_on_the_results": {"notes": ["By their coarse meshes of k-points, the list's energies can be several meV off.", "The magnetic order is undecided, since the lowest states are too close to rank with confidence. One of them has opposed spins and no net moment, and the values are for another.", "This is the lowest state found from six collinear starts. The list's distances and energies, per Pu, are from rougher runs with fewer k-points, on the structure to which parallel spins first relaxed. With the two compared states relaxed and with the full k-points, the best other state lies 3.0 meV per Pu higher. The list leaves out further states, from +0.9 up.", "Parallel spins gain 78 meV per Pu by a distortion that changes the crystal's symmetry, to which an opposed order led, and the comparison allows for that. Much of that gain may come from another filling of the f orbitals, and not from the atoms' moves.", "The list is from before parallel spins gained 78 meV per Pu, so its differences hold much of that gain, and aren't couplings of the spins.", "It is a half-metal, with its gap in the minority spin. DFT can miss strong correlation in the 5f bands of plutonium, so the real states at the Fermi level may be quite different.", "Spin–orbit coupling takes the ground state's density of states at the Fermi level from 0.09 to 0.00 per eV per atom."]}}